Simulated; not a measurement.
{"formula": "Cs2Li2SnCl6", "space_group": "C2/m", "property": "relaxed structure and formation energy", "method": {"name": "r²SCAN+rVV10", "program": "dft"}, "notes": ["A learned potential took the relaxation's first steps, and DFT finished it. No distortion of lower symmetry was looked for, except any that an order of spins or orbitals brings, so the crystal may be unstable against one.", "The values with spin–orbit coupling rest on a further run, with no atom moved. All the others leave it out.", "The hull is built from a list of measured and predicted phases of these elements, in the same method. Most of those were relaxed by a learned potential and then loosely by DFT, which in a few left the potential's cell as it was.", "A label such as Cl1 counts that element's sites, in the structure's order.", "The formation energy is relative to bcc Cs, bcc Li, grey Sn and Cl₂ molecules.", "Our list of phases has no other structure of this formula, so none was compared.", "The gap of a halide in r²SCAN+rVV10 is typically 25 to 35% too narrow, by our tests."], "values": {"formation_energy_eV_per_atom": -1.909, "energy_above_hull_meV_per_atom": 74, "cohesive_energy_eV_per_atom": 3.38, "band_gap_eV": 3.63, "gap_is_direct": false, "least_direct_gap_eV": 3.87, "density_g_per_cm3": 3.02, "volume_Å3_per_atom": 30.56, "magnetic_order": "none", "formation_energy_with_spin_orbit_eV_per_atom": -1.906, "band_gap_with_spin_orbit_eV": 3.57, "least_direct_gap_with_spin_orbit_eV": 3.81, "dimensions_of_bonding": 3, "is_polar": false, "nearest_neighbours_Å": {"Li–Cl": 2.23, "Sn–Cl": 2.82, "Cs–Cl": 3.47}, "neighbours": {"Cs": "10 Cl at 3.47 to 4.21 Å and 1 Li at 4.07 Å [2 more Cl at 5.03 Å]", "Li": "3 Cl (1 at 2.23 and 2 at 2.24 Å) [LiCl₃ trigonal plane]", "Sn": "6 Cl (4 at 2.82 and 2 at 2.83 Å) [SnCl₆ octahedron, angles 84 to 96°]", "Cl1": "1 Li at 2.23 Å, 1 Sn at 2.83 Å and 4 Cs (1 at 3.55, 2 at 3.88 and 1 at 4.21 Å)", "Cl2": "1 Li at 2.24 Å, 1 Sn at 2.82 Å and 3 Cs (1 at 3.47, 1 at 3.62 and 1 at 3.87 Å)"}, "shortest_distances_of_other_pairs_Å": {"Li–Li": 3.33}, "lowest_mixture_of_other_formulas": [{"formula": "CsSnCl3", "space_group": "P2_1/c", "share_of_atoms": 0.455, "formation_energy_eV_per_atom": -1.724, "structure_is_from": "the Materials Project"}, {"formula": "Cs3Li2Cl5", "space_group": "Imm2", "share_of_atoms": 0.303, "formation_energy_eV_per_atom": -2.257, "structure_is_from": "the Materials Project"}, {"formula": "LiCl", "space_group": "Fm-3m", "share_of_atoms": 0.242, "formation_energy_eV_per_atom": -2.126, "structure_is_from": "the Materials Project"}], "energy_above_that_mixture_meV_per_atom": 74}, "structure": {"cell": {"a": 12.996, "b": 7.449, "c": 7.738, "beta": 116.19}, "sites": [["Cs", "4i", 0.219, 0, 0.6857], ["Li", "4i", 0.4318, 0, 0.2606], ["Sn", "2a", 0, 0, 0], ["Cl", "4i", 0.2422, 0, 0.1602], ["Cl", "8j", 0.0357, 0.252, 0.2923]], "relaxed_in": "r²SCAN+rVV10", "before_relaxation": {"source": "a calculated one from the Alexandria database", "space_group": "C2/m", "cell": {"a": 13.117, "b": 7.631, "c": 8.25, "beta": 116.68}, "sites": [["Cs", "4i", 0.2095, 0, 0.679], ["Li", "4i", 0.4346, 0, 0.2378], ["Sn", "2a", 0, 0, 0], ["Cl", "4i", 0.2419, 0, 0.1309], ["Cl", "8j", 0.0388, 0.2496, 0.2829]]}}, "notes_on_the_results": {"notes": ["Through its 3 Cl, Li shares corners with 3 Sn. Through its 6 Cl, Sn shares corners with 6 Li. That count leaves out Cs.", "No moments survive from a start with parallel spins.", "The band gap is indirect, from a point near k = (0.02, 0.44, −0.49) to the zone-boundary point k = (0.5, 0.5, 0). The least direct gap lies at the zone-boundary point k = (0.5, 0.5, 0). Here k is in the reciprocal axes of the conventional cell."], "on_the_method": {"known_error": "On compounds with a large volume per atom in our tests, it missed measured formation enthalpies by 0.06 eV per atom and volumes by 1.7% on average. Its competing phases and elements may have used any of our builds. Put on one zero, their energies agreed within 0.13 meV per atom in nine of ten, but about one magnetic run in fifty ended in another state."}}, "run_times": {"relaxation_and_ground_state": ["The learned potential PET-MAD, first guess at the structure, which DFT may not use (11 atoms): 15 s on 4 vCPUs (AMD EPYC).", "r²SCAN+rVV10 single point, 2 runs (11 atoms, 3×3×3 k-mesh): 12 s and 18 s (spin-polarised) on 4 vCPUs (Intel Xeon).", "r²SCAN+rVV10 single point (11 atoms, 120 k-points): 6 s on 16 vCPUs (Intel Xeon).", "r²SCAN+rVV10 relaxation (11 atoms, 3×3×3 k-mesh, 6 steps): 12 s on 16 vCPUs (Intel Xeon).", "r²SCAN+rVV10 single point with band energies, 2 runs (11 atoms, 3×3×3 k-mesh): 6 s (bands at 38 k-points) and 11 s (bands at 77 k-points) on 16 vCPUs (Intel Xeon).", "r²SCAN+rVV10 single point with band energies (11 atoms, 3×3×3 k-mesh, bands at 15 k-points): 12 s on 4 vCPUs (Intel Xeon).", "r²SCAN+rVV10+SOC single point with band energies (11 atoms, 3×3×3 k-mesh, bands at 11 k-points): 10 s on 16 vCPUs (Intel Xeon).", "Together these used 16 vCPU-minutes."]}}